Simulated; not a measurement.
{"formula": "V5As3", "space_group": "I4/mcm", "property": "altermagnetism and spin splitting", "method": {"name": "r²SCAN", "program": "dft", "known_error": "Its classing of a given order agreed with a second analysis for all 137 antiferromagnets in our tests, and r²SCAN overstated the largest splitting by 40% in the one metal that we set against photoemission (Yang et al., arXiv:2405.12575)."}, "notes": ["Those differ slightly, which adds to the error of any difference between the runs, and can by itself fail a check.", "The remaining notes are on the crystal's structure and ground state.", "A real form can lie above another if it is made at high pressure or temperature. DFT can also misrank two forms, as r²SCAN puts rutile above anatase, and hcp Co above bcc.", "r²SCAN can give a metal moments that are too large, or that the real one lacks, and can choose the wrong order."], "caution": "The crystal's structure or ground state is in some doubt; see the notes after the results.", "structure": {"cell": {"a": 9.513, "c": 4.906}, "sites": [["V", "4b", 0, 0.5, 0.25], ["V", "16k", 0.0801, 0.2272, 0], ["As", "4a", 0, 0, 0.25], ["As", "8h", 0.1625, 0.6625, 0]], "relaxed_in": "r²SCAN", "starting_structure": "a calculated one from the Materials Project"}, "values": {"is_altermagnet": true, "largest_spin_moment_within_a_sphere_μB": 1.11, "wave_type": "g", "mean_splitting_in_the_top_1_eV_of_filled_states_eV": 0.018, "mean_splitting_in_the_bottom_1_eV_of_empty_states_eV": 0.021, "largest_splitting_in_those_filled_states_eV": 0.129, "largest_spin_polarisation_of_a_current_percent": 0, "is_clearly_below_other_sorts_of_order": null, "best_other_order_less_best_altermagnet_meV_per_magnetic_atom": 15}, "ground_state": {"method": "r²SCAN", "program": "dft", "energy_above_hull_meV_per_atom": 99, "magnetic_order": "antiferromagnetic"}, "notes_on_the_results": {"notes": ["In the calculated order, spins are opposed in all of the V2–V2 pairs at 2.59 Å and in all at 2.89 Å. An element's sites are numbered as they come in the structure. The real crystal's pattern can be another.", "It is an altermagnet, of g-wave type. No translation or inversion takes one spin's atoms to the other's, but a twofold rotation does. So the two spins' bands are split, with a sign that changes across four surfaces through Γ. Of the orders that were searched, the best that isn't an altermagnet lies 16 meV per magnetic atom higher. An order that alternates from cell to cell is no altermagnet. For each of the 3 distinct ways to double the cell, the one that is most like this order was also run, with no atom moved from this order's own relaxed structure. The lowest of those, which alternates across the (100) planes, lies 15 meV per magnetic atom higher. The energy that is given for the best other order counts the lowest of the doubled cells too.", "The splittings leave out spin–orbit coupling, and are between each band and the same band of the other spin at its k-point. A mean splitting is over a mesh of 1,009 k-points that is skewed to keep off the planes where symmetry allows no splitting. The largest splitting found in the top 1 eV of the filled states is 0.13 eV, between −0.24 and −0.11 eV from the Fermi level, at a point near k = (0.49, 0.17, 0.04). Bands are paired in order of energy, which understates a splitting where they cross. By its symmetry, a current is unpolarised in every direction. Here k is in the reciprocal axes of the conventional cell.", "The remaining notes are on the crystal's structure and ground state.", "Another structure of this formula, one from the Materials Project in space group Pnma, lies 74 meV per atom below the crystal."]}, "run_times": {"this_property": ["r²SCAN single point with band energies (16 atoms, 384 k-points, bands at 504 k-points, spin-polarised): 81 s on 16 vCPUs (AMD EPYC).", "r²SCAN single point, 3 runs (spin-polarised): from 14 s (16 atoms, 192 k-points) to 2.3 min (32 atoms, 96 k-points) on 16 vCPUs (AMD EPYC), summing to 3.4 min.", "r²SCAN single point, 2 runs (32 atoms, 96 k-points, spin-polarised): 3.9 to 43 min each on 16 vCPUs (AMD EPYC).", "Together these used 14 vCPU-hours."]}}